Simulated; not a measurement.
{"formula": "Cr4SnS8", "space_group": "F-43m", "property": "phonon spectrum", "method": {"name": "harmonic phonons by finite displacements in r²SCAN", "program": "The DFT code for the forces and phonopy 4.13 for the interpolation, with our own scripts for the force constants and sums", "known_error": "In our tests of r²SCAN on magnetic insulators, mostly with a U, the highest optical frequency at Γ, without any longitudinal shift, was typically 1% from the measured one and at worst 35% (17 crystals), and the entropy, which lacks the spins' part, up to 22% too low (4)."}, "notes": ["The force constants are from frozen waves at 4 distinct wavevectors, on a superlattice that is at least 14 Å across.", "Its magnetic state has less symmetry than its space group, as has any distortion that comes with it, which can split modes, and where it makes two kinds of one named point, the softer is listed.", "The sums over the modes are given whether or not the crystal survives to each temperature, and leave out anharmonicity, thermal expansion and the spins' part.", "An instability between the calculated wavevectors could be missed, as could a weak one to a uniform strain.", "The Debye temperature is that of a Debye spectrum with the same mean frequency, and can lie far from the usual one, which rests on the sound waves.", "The dispersion's lines are in the reciprocal axes of the conventional cell, and run from Γ up to the wave that doubles the primitive cell. A point with * is interpolated, which is least sure for the lowest branches, and can make a real mode imaginary. The moments make some equivalent directions unlike. Each line is only one of those, and its indices don't say which. Without the LO–TO splitting, its longitudinal modes may be too low at ζ = 0, and any interpolated point is less sure.", "The values leave out spin–orbit coupling.", "The remaining notes are on the crystal's structure and ground state.", "r²SCAN can choose the wrong magnetic order, or give one to a crystal that really has none."], "caution": "Some of these results are doubtful; see the notes after them.", "values": {"has_imaginary_modes": false, "highest_frequency_cm-1": 390, "optical_frequencies_at_gamma_cm-1": [112, 112, 112, 127, 129, 129, 176, 176, 183, 199, 199, 218, 219, 219, 243, 243, 258, 281, 281, 282, 309, 309, 314, 314, 316, 325, 325, 327, 345, 345, 347, 351, 362, 370, 380, 380], "frequencies_at_zone_boundary_cm-1": {"L": [62, 64, 90, 90, 120, 120, 132, 141, 141, 156, 168, 177, 195, 202, 227, 228, 236, 237, 243, 244, 271, 275, 292, 305, 306, 307, 315, 318, 327, 328, 329, 342, 345, 349, 356, 358, 365, 386, 388], "X": [84, 85, 93, 93, 113, 130, 143, 143, 147, 157, 159, 174, 181, 195, 220, 235, 236, 240, 240, 252, 269, 272, 292, 305, 306, 310, 315, 315, 328, 331, 336, 339, 343, 348, 351, 353, 367, 371, 390]}, "dispersion_cm-1": {"(ζ, 0, 0)": {"ζ = 0": [0, 0, 0, 112, 112, 112, 127, 129, 129, 176, 176, 183, 199, 199, 218, 219, 219, 243, 243, 258, 281, 281, 282, 309, 309, 314, 314, 316, 325, 325, 327, 345, 345, 347, 351, 362, 370, 380, 380], "ζ = 1/2*": [51, 53, 78, 107, 107, 115, 132, 134, 136, 167, 170, 179, 189, 204, 227, 229, 229, 238, 241, 249, 274, 276, 289, 306, 306, 313, 314, 316, 328, 328, 331, 341, 346, 347, 351, 358, 375, 376, 382], "ζ = 1": [84, 85, 93, 93, 113, 130, 143, 143, 147, 157, 159, 174, 181, 195, 220, 235, 236, 240, 240, 252, 269, 272, 292, 305, 306, 310, 315, 315, 328, 331, 336, 339, 343, 348, 351, 353, 367, 371, 390]}, "(ζ, ζ, 0)": {"ζ = 0": [0, 0, 0, 112, 112, 112, 127, 129, 129, 176, 176, 183, 199, 199, 218, 219, 219, 243, 243, 258, 281, 281, 282, 309, 309, 314, 314, 316, 325, 325, 327, 345, 345, 347, 351, 362, 370, 380, 380], "ζ = 1/2*": [59, 75, 94, 105, 110, 118, 127, 134, 143, 162, 163, 185, 191, 201, 219, 228, 234, 240, 243, 246, 271, 276, 292, 304, 305, 310, 314, 319, 327, 328, 332, 342, 345, 349, 353, 356, 370, 382, 386], "ζ = 1": [84, 85, 93, 93, 113, 130, 143, 143, 147, 157, 159, 174, 181, 195, 220, 235, 236, 240, 240, 252, 269, 272, 292, 305, 306, 310, 315, 315, 328, 331, 336, 339, 343, 348, 351, 353, 367, 371, 390]}, "(ζ, ζ, ζ)": {"ζ = 0": [0, 0, 0, 112, 112, 112, 127, 129, 129, 176, 176, 183, 199, 199, 218, 219, 219, 243, 243, 258, 281, 281, 282, 309, 309, 314, 314, 316, 325, 325, 327, 345, 345, 347, 351, 362, 370, 380, 380], "ζ = 1/4*": [37, 38, 78, 104, 104, 121, 124, 135, 136, 164, 172, 183, 195, 202, 223, 228, 229, 242, 244, 244, 275, 278, 288, 306, 307, 311, 315, 318, 326, 326, 330, 342, 347, 347, 353, 359, 374, 379, 383], "ζ = 1/2": [62, 64, 90, 90, 120, 120, 132, 141, 141, 156, 168, 177, 195, 202, 227, 228, 236, 237, 243, 244, 271, 275, 292, 305, 306, 307, 315, 318, 327, 328, 329, 342, 345, 349, 356, 358, 365, 386, 388]}}, "density_of_states": {"bin_width_cm-1": 20, "percent_of_modes": [0, 0, 1, 2, 5, 5, 6, 5, 5, 4, 3, 9, 6, 5, 3, 13, 8, 12, 5, 3]}, "mean_frequency_cm-1": 244, "mean_frequency_by_element_cm-1": {"Cr": 229, "Sn": 146, "S": 264}, "debye_temperature_of_the_mean_frequency_K": 469, "widest_gap_cm-1": 10, "branch_groups": [{"branches": 20, "range_cm-1": [0, 258], "kinetic_energy_percent": {"S": 53, "Cr": 34, "Sn": 13}}, {"branches": 3, "range_cm-1": [268, 293], "kinetic_energy_percent": {"S": 82, "Cr": 18}}, {"branches": 16, "range_cm-1": [303, 390], "kinetic_energy_percent": {"S": 68, "Cr": 29}}], "zero_point_energy_meV_per_atom": 45.4, "vibrational_free_energy_meV_per_atom": {"50 K": 45, "100 K": 43, "200 K": 31, "298 K": 10, "600 K": -96, "1000 K": -296}, "vibrational_entropy_J_per_K_mol_atoms": {"50 K": 1.6, "100 K": 6.3, "200 K": 16.8, "298 K": 25.0, "600 K": 41.3, "1000 K": 53.8}, "isochoric_heat_capacity_J_per_K_mol_atoms": {"50 K": 3.6, "100 K": 10.7, "200 K": 19.1, "298 K": 22.0, "600 K": 24.1, "1000 K": 24.7}, "isochoric_specific_heat_at_298_K_J_per_g_K": 0.489, "mean_on_site_force_constant_N_per_m": {"Cr": 189, "Sn": 208, "S": 146}, "rms_displacement_along_one_axis_at_298_K_Å": {"Cr": 0.083, "Sn": 0.081, "S": 0.087}, "rms_displacement_along_one_axis_at_0_K_Å": {"Cr": 0.043, "Sn": 0.036, "S": 0.049}}, "structure": {"cell": {"a": 10.074}, "sites": [["Cr", "16e", 0.3849, 0.3849, 0.3849], ["Sn", "4a", 0, 0, 0], ["S", "16e", 0.1388, 0.1388, 0.1388], ["S", "16e", 0.6169, 0.6169, 0.6169]], "relaxed_in": "r²SCAN", "starting_structure": "a calculated one from the Alexandria database"}, "ground_state": {"method": "r²SCAN", "program": "dft", "energy_above_hull_meV_per_atom": 16, "magnetic_order": "antiferromagnetic"}, "notes_on_the_results": {"notes": ["No Born charges could be had, so the LO–TO splitting is left out near Γ, and the top of each band of modes may be too low. So may the highest frequency, and any gap between the bands may be too wide or not be real.", "The zone's boundary is listed only where a wave doubles the cell. The softest mode there has 42% of its kinetic energy on S, 35% on Cr and 23% on Sn, and moves the atoms mostly across the wavevector.", "The forces are those of its calculated antiferromagnetic order at 0 K.", "The remaining notes are on the crystal's structure and ground state.", "In its magnetic order, a distortion strains the crystal by up to 0.7% and shifts atoms by up to 0.06 Å, which is averaged out in the structure that is given.", "Without a U, the gap in r²SCAN of a compound with moments on an open d shell can be several times too narrow."]}, "run_times": {"this_property": ["r²SCAN single point, 77 runs (spin-polarised): from 25 s (26 atoms, 108 k-points) to 2.0 min (52 atoms, 54 k-points) on 16 vCPUs (AMD EPYC), summing to 1.7 h.", "PBEsol+U single point, 6 runs (26 atoms, 25 k-points, spin-polarised): 15 to 56 s each on 4 vCPUs (AMD EPYC), summing to 3.6 min.", "PBEsol+U single point, 2 runs (26 atoms, spin-polarised): 22 s (108 k-points) and 24 s (128 k-points) on 16 vCPUs (AMD EPYC).", "PBEsol+U search for the lowest filling of the orbitals (26 atoms, 4 k-points, spin-polarised, light settings): 8 s on 4 vCPUs (AMD EPYC).", "PBEsol+U relaxation (26 atoms, 32 k-points, spin-polarised, 6 steps): 28 s on 16 vCPUs (AMD EPYC).", "PBEsol+U single point with band energies, 2 runs (26 atoms, 108 k-points, spin-polarised): 31 s (bands at 14 k-points) and 38 s (bands at 36 k-points) on 16 vCPUs (AMD EPYC).", "phonopy, phonon spectrum and thermal properties from given force constants (13 atoms): 2 s on 4 vCPUs (Intel Xeon).", "phonopy, phonon density of states from given force constants (13 atoms): 1 s on 4 vCPUs (Intel Xeon).", "phonopy, phonon dispersion from given force constants (13 atoms): 1 s on 4 vCPUs (Intel Xeon).", "Together these used 29 vCPU-hours."]}}